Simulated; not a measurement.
{"formula": "LaAuSb2", "space_group": "P4/nmm", "property": "the elastic constants, and the bulk, shear and Young's moduli", "method": {"name": "small strains, starting from the crystal as relaxed in SCAN", "program": "VASP 6.6.1", "run_in": "SCAN", "as_run": ["VASP strained the relaxed crystal, in SCAN."], "in_general": "The cell is strained slightly along each independent direction, its atoms are relaxed, and the elastic constants are read from the stresses, in the ground state's own method and magnetic order. The moduli are Hill's means for a dense polycrystal at 0 K. They say how a perfect crystal gives at first, and nothing of when it yields or breaks. Our DFT code, VASP or ABINIT gives the forces and stresses, and our own scripts fit the constants to them. Outside our DFT code they also relax the atoms, and they correct VASP's stress for its cutoff."}, "notes": ["VASP strained the relaxed crystal, in SCAN."], "structure": {"origin_choice": 2, "cell": {"a": 4.455, "c": 10.463}, "sites": [["La", "2c", 0.25, 0.25, 0.2505], ["Au", "2a", 0.75, 0.25, 0], ["Sb", "2b", 0.75, 0.25, 0.5], ["Sb", "2c", 0.25, 0.25, 0.8354]], "relaxed_in": "SCAN", "starting_structure": "a measured one from the Crystallography Open Database"}, "values": {"bulk_modulus_in_GPa": 71, "shear_modulus_in_GPa": 31, "Young's_modulus_in_GPa": 80}, "notes_on_the_results": {"notes": ["Elastic constants in GPa (atoms relaxed under strains of about 2%, x along a and y in the plane of a and b): C₁₁ = 120, C₁₂ = 47.4, C₁₃ = 54.9, C₃₃ = 87.9, C₄₄ = 30.7, C₆₆ = 39.2.", "A polycrystal, by Hill's mean: bulk modulus 70.8 GPa, shear modulus 30.6 GPa, Young's modulus 80.3 GPa, Poisson's ratio 0.31."]}, "run_times": {"this_calculation": ["The learned potential PET-OMat, finite-difference Hessian to precondition DFT's relaxation, 4 runs (8 atoms): 8 to 10 s each on 4 vCPUs (Intel Xeon), summing to 36 s.", "VASP, SCAN relaxation in a fixed cell for the elastic constants, 4 runs (8 atoms, 1,575 k-points): from 27 min (3 steps) to 3.4 h (10 steps) on 32 vCPUs (Intel Xeon), summing to 6.0 h.", "Together these used 192 vCPU-hours."]}}